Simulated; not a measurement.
{"formula": "C26H38N4NiO4", "space_group": "P-1", "property": "magnetic ground state among collinear orders", "method": {"name": "r²SCAN+rVV10", "program": "dft", "known_error": "On insulators without a U in our tests, it told rightly whether a magnet has a net moment or is an antiferromagnet in 124 of 135, missed measured ordered moments by 0.4 μB on average, and gave an order to 9 of 22 that really have none. Its competing phases and elements may have used any of our builds. Put on one zero, their energies agreed within 0.13 meV per atom in nine of ten, but about one magnetic run in fifty ended in another state."}, "notes": ["The moments are spins alone, and a site's is that within a sphere whose radius is about 0.4 of its atom's shortest bond.", "A label such as N1 counts that element's sites, in the structure's order.", "Without a U, the gap in r²SCAN+rVV10 of a compound with moments on an open d shell can be several times too narrow."], "caution": "Some of these results are doubtful; see the notes after them.", "values": {"magnetic_order": "ferromagnetic", "kind_of_order_is_decided_in_this_method": false, "net_moment_μB_per_formula_unit": 2.0, "magnetisation_T": 0.039, "site_moments_μB": {"N1": 0.05, "N2": 0.04, "Ni": 1.6, "O1": 0.04}, "list_of_orders": [{"order": "spins opposed in all of the Ni–Ni pairs at 7.32 Å, none at 8.53 Å and all at 10.81 Å", "energy_meV_per_magnetic_atom": -0.1}, {"order": "spins opposed in all of the Ni–Ni pairs at 7.32 Å, none at 8.53 Å and none at 10.81 Å", "energy_meV_per_magnetic_atom": -0.1}, {"order": "spins opposed in none of the Ni–Ni pairs at 7.32 Å, all at 8.53 Å and all at 10.81 Å", "energy_meV_per_magnetic_atom": -0.1}, {"order": "spins opposed in none of the Ni–Ni pairs at 7.32 Å, all at 8.53 Å and none at 10.81 Å", "energy_meV_per_magnetic_atom": -0.1}, {"order": "parallel spins", "energy_meV_per_magnetic_atom": 0}]}, "structure": {"cell": {"a": 7.323, "b": 8.531, "c": 10.809, "alpha": 75.5, "beta": 72.03, "gamma": 70.97}, "sites": [["N", "2i", 0.0079, 0.2383, 0.8446], ["N", "2i", 0.286, 0.8618, 0.9369], ["H", "2i", 0.0115, 0.2612, 0.5008], ["H", "2i", 0.0052, 0.4921, 0.83], ["H", "2i", 0.1343, 0.5963, 0.0167], ["H", "2i", 0.1397, 0.6036, 0.2988], ["H", "2i", 0.1335, 0.8192, 0.2717], ["H", "2i", 0.1278, 0.3415, 0.9469], ["H", "2i", 0.2042, 0.1005, 0.6985], ["H", "2i", 0.2109, 0.3147, 0.6686], ["H", "2i", 0.2418, 0.001, 0.507], ["H", "2i", 0.3353, 0.1808, 0.4318], ["H", "2i", 0.3208, 0.1647, 0.7912], ["H", "2i", 0.3463, 0.5945, 0.4791], ["H", "2i", 0.3984, 0.567, 0.0893], ["H", "2i", 0.3854, 0.9326, 0.0705], ["H", "2i", 0.4684, 0.6437, 0.1989], ["H", "2i", 0.479, -0.0204, 0.3917], ["H", "2i", 0.5106, 0.7022, 0.8236], ["H", "2i", 0.5119, 0.616, 0.6404], ["H", "2i", 0.4277, 0.2126, 0.0277], ["Ni", "1a", 0, 0, 0], ["C", "2i", 0.0003, 0.3777, 0.9042], ["C", "2i", 0.0366, 0.84, 0.7744], ["C", "2i", 0.051, 0.1684, 0.3252], ["C", "2i", 0.0585, 0.7441, 0.5722], ["C", "2i", 0.1556, 0.7151, 0.2223], ["C", "2i", 0.197, 0.203, 0.7446], ["C", "2i", 0.2466, 0.7658, 0.7545], ["C", "2i", 0.2624, 0.6622, 0.5604], ["C", "2i", 0.3286, 0.0608, 0.4167], ["C", "2i", 0.3667, 0.6775, 0.1346], ["C", "2i", 0.3541, 0.7768, 0.8412], ["C", "2i", 0.3537, 0.6748, 0.6497], ["C", "2i", 0.4148, 0.8227, 0.0263], ["O", "2i", 0.0755, 0.0868, 0.1278], ["O", "2i", 0.2468, 0.0821, 0.3087]], "relaxed_in": "r²SCAN+rVV10", "starting_structure": "a measured one from the Crystallography Open Database"}, "ground_state": {"method": "r²SCAN+rVV10", "program": "dft", "energy_above_hull_meV_per_atom": 167}, "notes_on_the_results": {"notes": ["By their coarse meshes of k-points, the list's energies can be several meV off.", "Its volume ends 7% smaller than in the measured structure from which it began. The calculation leaves out thermal and zero-point expansion.", "The magnetic order is undecided, since the lowest states are too close to rank with confidence. One of them has opposed spins and no net moment, and the values are for another. The spins lie 7.3 Å or more apart and hardly couple, so they would be paramagnetic at all but the lowest temperatures.", "No state is clearly lower than this one, of those found from nine collinear starts. The list's distances and energies, per Ni, are from rougher runs with fewer k-points, on the structure relaxed from parallel spins. With the full k-points, and relaxed only where that promised a gain, the best other state lies 0.1 meV per Ni lower. That is so slight that parallel spins are shown by convention. The gap depends on the order: in r²SCAN+rVV10 and on the same k-points, another state, with opposed spins and no net moment, has a gap that is 0.06 eV wider. The list leaves out further states, from −0.1 up.", "Other spin states of Ni were relaxed from the one that is given, of a net 2 μB per Ni, with any net moment held. They kept its symmetry, so another distortion could lower them. The state without spin polarisation lies 577 meV per Ni higher."]}}